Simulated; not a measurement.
{"formula": "Nb2CSb2", "space_group": "R-3m", "property": "Bader charges", "method": {"name": "r²SCAN+rVV10, with Bader's analysis of the density", "program": "our DFT code", "known_error": "In our tests on over 100 crystals, our DFT code's and VASP's mean charges of an element differed by 0.01 e in the median, and by about 0.3 e at most, in perchlorates, where our DFT code's match a calculation with all the electrons."}, "notes": ["A Bader charge is not an oxidation state: in a salt it's usually smaller, and in an alloy it also counts how the atoms share the space.", "Our own script averages the atoms' charges, and gives any maximum of the density on a bond between two like atoms of a non-metal or metalloid to those atoms.", "Electrons between the atoms, as in an electride, count as an atom's unless the density has a maximum there.", "The values leave out spin–orbit coupling."], "values": {"mean_charges_e": {"Nb": 1.32, "C": -1.89, "Sb": -0.38}, "mean_basin_volumes_Å3": {"Nb": 13.6, "C": 11.6, "Sb": 30.2}}, "structure": {"cell": {"a": 3.248, "c": 32.542}, "sites": [["Nb", "6c", 0, 0, 0.3687], ["C", "3a", 0, 0, 0], ["Sb", "6c", 0, 0, 0.2265]], "relaxed_in": "r²SCAN+rVV10", "starting_structure": "a calculated one, made by putting other elements into a structure from the Materials Project or the Crystallography Open Database and relaxing it with the learned potential PET-OMat"}, "ground_state": {"method": "r²SCAN+rVV10", "program": "our DFT code", "energy_above_hull_meV_per_atom": 85, "magnetic_order": "none"}, "run_times": {"this_property": ["Our DFT code, r²SCAN+rVV10 single point with Bader charges (5 atoms, 1,024 k-points): 13 s on 4 vCPUs (AMD EPYC)."]}}